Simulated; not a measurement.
{"formula": "As2S3", "space_group": "Pnma", "property": "lattice thermal conductivity", "of": {"temperature_K": 300}, "method": {"name": "harmonic phonons by finite displacements in r²SCAN+rVV10", "program": "Our DFT code for the forces and phonopy 4.13 for the interpolation, with our own scripts for the force constants and sums", "known_error": "In our tests of r²SCAN, 11 of 136 crystals with a measured structure had an imaginary mode, and in 7 crystals whose lowest mode was at 20i to 73i cm⁻¹, VASP's lay within 9 cm⁻¹ of it."}, "notes": ["Wavevectors q are in the reciprocal axes of the conventional cell.", "The remaining notes are on the crystal's structure and ground state.", "The gap in r²SCAN+rVV10 is typically 20 to 30% too narrow, by our tests."], "caution": "The crystal's structure or ground state is in some doubt; see the notes after the results.", "structure": {"cell": {"a": 11.213, "b": 3.536, "c": 11.1}, "sites": [["As", "4c", 0.0513, 0.25, 0.1741], ["As", "4c", 0.369, 0.25, 0.9596], ["S", "4c", 0.054, 0.25, 0.6182], ["S", "4c", 0.2023, 0.25, 0.3127], ["S", "4c", 0.3685, 0.25, 0.5617]], "relaxed_in": "r²SCAN+rVV10", "starting_structure": "a calculated one from the Open Quantum Materials Database"}, "values": {"conductivity_W_per_m_K": null}, "ground_state": {"method": "r²SCAN+rVV10", "program": "our DFT code", "energy_above_hull_meV_per_atom": 46, "magnetic_order": "none"}, "notes_on_the_results": {"notes": ["No conductivity was calculated, since the Boltzmann equation needs every phonon to be real.", "There are imaginary modes at 8 of the 8 wavevectors that were calculated. The lowest calculated mode is 63i cm⁻¹ at q = (0, 1/2, 0). It has 95% of its kinetic energy on As, and moves the atoms mostly along c. As moves furthest. So the crystal would distort at 0 K, unless zero-point motion prevents it. Heat can make such a structure stable, which harmonic phonons can't show.", "The remaining notes are on the crystal's structure and ground state.", "The crystal lies 46 meV per atom above another structure of this formula, a measured one (COD 9008211) in space group P2_1/c, whose strongest bonds, judged by their lengths, form layers."]}, "run_times": {"this_property": ["Our DFT code, r²SCAN+rVV10 single point (20 atoms, 48 k-points): 21 s on 4 vCPUs (AMD EPYC).", "Our DFT code, r²SCAN+rVV10 single point, 82 runs: from 9 s (20 atoms, 48 k-points) to 41 s (40 atoms, 24 k-points) on 16 vCPUs (AMD EPYC), summing to 32 min.", "Our DFT code, r²SCAN DFPT permittivity and Born charges with their ground state (20 atoms, 48 k-points, further k-points of its own for the field's response): 1.8 min on 16 vCPUs (AMD EPYC).", "phonopy, phonon spectrum and thermal properties from given force constants (20 atoms): 4 s on 4 vCPUs (AMD EPYC).", "phonopy, phonon density of states from given force constants (20 atoms): 2 s on 4 vCPUs (AMD EPYC).", "Together these used 8.9 vCPU-hours."]}}